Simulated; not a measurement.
{"formula": "Sc2TiPt9", "space_group": "P4/mmm", "property": "plasma frequency and Fermi velocity", "method": {"name": "r²SCAN", "program": "The DFT code and BoltzTraP2 26.3.1", "known_error": "In our tests on 28 metals, its plasma frequencies missed the measured ones by 13% in the median and were mostly too high, most of all in the magnets Fe and FeSn, at 1.7 and 2.6 times the measured."}, "notes": ["BoltzTraP2 interpolated the bands from 702 irreducible k-points. The sums over the Fermi surface are at 300 K, without spin–orbit coupling. The plasma frequency is Drude's, unscreened. All electrons are taken to have one mean free path λ, which isn't calculated. Correlations that make electrons heavier are left out."], "structure": {"cell": {"a": 3.958, "c": 11.877}, "sites": [["Sc", "2g", 0, 0, 0.3337], ["Ti", "1a", 0, 0, 0], ["Pt", "1c", 0.5, 0.5, 0], ["Pt", "2e", 0, 0.5, 0.5], ["Pt", "2h", 0.5, 0.5, 0.3305], ["Pt", "4i", 0, 0.5, 0.1606]], "relaxed_in": "r²SCAN", "starting_structure": "a calculated one from the Alexandria database"}, "values": {"plasma_frequency_eV": 3.88, "rms_fermi_velocity_1e5_m_per_s": 4.02, "resistivity_times_mean_free_path_1e-16_ohm_m2": 15.2, "lowest_plasma_frequency_eV": 3.7, "highest_plasma_frequency_eV": 3.97, "resistivity_times_mean_free_path_along_best_axis_1e-16_ohm_m2": 14.6, "resistivity_times_mean_free_path_along_worst_axis_1e-16_ohm_m2": 16.7}, "ground_state": {"method": "r²SCAN", "program": "dft", "energy_above_hull_meV_per_atom": 0, "magnetic_order": "none"}, "notes_on_the_results": {"notes": ["The plasma frequency is 3.97 eV in the ab plane and 3.70 along c, with a root mean square of 3.88. On their own k-mesh, these sums have 0.55 states per eV and atom at the Fermi level.", "The resistivity times λ is 14.6 × 10⁻¹⁶ Ω m² in the ab plane and 16.7 along c, with a harmonic mean of 15.2."]}, "run_times": {"this_property": ["r²SCAN single point with band energies (12 atoms, 256 k-points, bands at 56 k-points): 21 s on 4 vCPUs (Intel Xeon).", "r²SCAN single point with band energies, 6 runs (12 atoms, 256 k-points): from 10 s (bands at 126 k-points) to 26 s (bands at 320 k-points) on 16 vCPUs (AMD EPYC), summing to 1.9 min.", "BoltzTraP2, band interpolation and Boltzmann transport, 4 runs (12 atoms, 10 bands): from 5 s (56 irreducible k-points) to 11 s (702 irreducible k-points) on 4 vCPUs (AMD EPYC), summing to 30 s.", "Together these used 34 vCPU-minutes."]}}